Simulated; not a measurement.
{"material": "Ta(110) on S-ended Ti₂SC(0001) (211 MAX structure)", "family": "metal films on conducting carbides and nitrides", "design": {"metal": "Ta(110)", "substrate": "Ti2SC(0001):S"}, "interface": "Ta(110) on S-ended Ti₂SC(0001) (211 MAX structure)", "metal_structure": "bcc", "model": "A clean film on a clean face, at 0 K. It is strained to a common cell with at least six of its atoms to a layer, and never to a smaller one or a multiple of that, even where the two lattices match, so it usually meets the face at many different sites. The work of adhesion is the work to part them, or twice the metal's surface energy if that is less. The contact angle follows from it by the Young–Dupré equation.", "method": "r²SCAN+rVV10 with PAW at 450 eV, in the DFT code. The learned potential PET-MAD searched for the face's reconstruction and the film's placing, and DFT relaxed the lowest that it found, with the ceramic's lower half held and the film's outer layers rigid. There is no dipole correction. Each material's crystal and surface energy, and an insulator's band edges, were calculated once beforehand, and aren't among this design's timed runs.", "check_against_measurements": {"summary": "The work of adhesion was compared with published wetting, mostly read at second hand (Samsonov 1980, Xiao 1996, Nicholas 1998, Frage 2002, and others). Nearly all is of liquid drops, whose works were divided by 0.78, the median ratio of the liquids' measured tensions to the calculated surface energies. Only six pairs on these crystals were scored, too few for a verdict. Changes between Ag, Cu, Co and Ni on TiN were 0.89 J/m² off, against 1.68 for predicting none. The one change of substrate was 2.7 J/m² off, against a single doubtful angle for Co on ZrN, so the least change is supported only for a change of metal. On TiN and TiC, Ag, Cu, Co and Sn came out 0.5 to 1.2 J/m² too high. Pairs that reacted in the laboratory or were disputed were left out, though some are allowed here, such as Co on TiC. The angle was not scored, and the height is unchecked. Those six are all on the rock salt structure. Two that were found later, Cu on Mo₂C and Ag on Ti₂SnC, were missed by 0.1 and 0.2 J/m². The second was calculated to wet fully, so its value is just twice silver's surface energy. The other structures are unchecked, as are films of Sb, Bi and compounds.", "properties": {"work of adhesion": {"bar": "missed, with an error in a change of 1.30 J/m² where at most 0.45 was allowed, on 4 independent changes where 8 were needed", "least_change_taken_as_resolved": "1.5 J/m²"}}}, "warnings": ["This face's ending names its highest atoms, or an ionic crystal's highest cation, which needn't make up its whole outer plane."], "work_of_adhesion_J_per_m2": 3.49, "work_to_part_J_per_m2": 3.49, "work_to_part_before_sides_relax_J_per_m2": 4.17, "work_to_part_by_PET_MAD_J_per_m2": 2.96, "given_back_as_sides_relax_J_per_m2": {"film": 0.13, "ceramic": 0.55}, "contact_angle_degrees": 77, "metal_surface_energy_J_per_m2": 2.86, "ceramic_surface_energy_mean_of_both_faces_J_per_m2": 2.76, "first_layer_above_highest_ceramic_atom_angstrom": 1.95, "first_layer_to_nearest_ceramic_atom": {"Ta–S": {"least_angstrom": 2.42, "mean_angstrom": 2.47, "film_atoms": 6, "film_atoms_near_the_least": 6, "near_means_within_angstrom": 0.35}, "Ta–Ti": {"least_angstrom": 3.62, "mean_angstrom": 3.97, "film_atoms": 6, "film_atoms_near_the_least": 4, "near_means_within_angstrom": 0.35}, "Ta–C": {"least_angstrom": 4.9, "mean_angstrom": 5.06, "film_atoms": 6, "film_atoms_near_the_least": 5, "near_means_within_angstrom": 0.35}}, "in_the_top_angstrom_of_a_cell_of_the_bare_face": "1 S", "area_angstrom2": 44.2, "film_principal_strains": [-0.0103, -0.0303], "angle_as_laid_between_film_shortest_in_plane_bond_and_face_shortest_repeat_degrees": 19.1, "k_mesh": [5, 3, 1], "crystals": ["Ti₂SC is indexed in P63/mmc, with a = 3.195 Å, c = 11.201 Å, as DFT relaxed it. It started from the Crystallography Open Database's entry 9008971, which PET-MAD relaxed first."], "structure_relaxed_by_PET_MAD": {"cell_angstrom": [[4.793, -2.767, 0.0], [1.598, 8.302, 0.0], [0.0, 0.0, 29.754]], "elements": ["S", "S", "S", "S", "S", "Ti", "Ti", "Ti", "Ti", "Ti", "C", "C", "C", "C", "C", "Ti", "Ti", "Ti", "Ti", "Ti", "S", "S", "S", "S", "S", "Ti", "Ti", "Ti", "Ti", "Ti", "C", "C", "C", "C", "C", "Ti", "Ti", "Ti", "Ti", "Ti", "Ta", "Ta", "Ta", "Ta", "Ta", "Ta", "Ta", "Ta", "Ta", "Ta", "Ta", "Ta", "Ta", "Ta", "Ta", "Ta", "Ta", "Ta", "Ta", "Ta", "Ta", "Ta", "Ta", "Ta"], "positions_angstrom": [[1.607, 4.574, 14.939], [4.799, -0.899, 14.879], [3.24, 1.811, 14.946], [4.738, 4.636, 15.147], [3.18, 7.448, 15.163], [4.812, 0.914, 13.29], [4.794, 6.475, 13.342], [1.594, 0.939, 13.316], [3.191, 3.68, 13.345], [1.594, 6.456, 13.357], [3.184, 5.539, 12.212], [1.616, 2.762, 12.162], [4.806, 2.783, 12.189], [6.38, 5.536, 12.203], [3.193, -0.007, 12.174], [1.607, 4.62, 11.063], [4.791, -0.928, 11.054], [3.206, 1.848, 11.058], [4.789, 4.62, 11.078], [1.588, -0.923, 11.074], [4.793, 0.922, 9.363], [3.196, -1.845, 9.363], [1.598, 0.922, 9.363], [3.196, 3.69, 9.363], [1.598, 6.457, 9.363], [1.598, 4.612, 7.686], [4.793, -0.922, 7.686], [3.196, 1.845, 7.686], [4.793, 4.612, 7.686], [1.598, -0.922, 7.686], [3.195, 5.535, 6.503], [1.598, 2.768, 6.503], [4.793, 2.768, 6.503], [4.793, -2.767, 6.503], [3.195, 0.0, 6.503], [4.793, 0.923, 5.5], [3.195, -1.844, 5.5], [1.597, 0.923, 5.5], [3.195, 3.69, 5.5], [1.597, 6.458, 5.5], [5.641, 1.982, 17.24], [5.091, -0.788, 17.274], [6.261, 4.72, 17.116], [8.024, 0.63, 16.934], [7.501, -2.151, 17.081], [8.67, 3.347, 17.184], [7.132, 2.69, 19.495], [6.625, -0.062, 19.502], [6.07, -2.852, 19.499], [4.721, 4.043, 19.457], [4.181, 1.27, 19.51], [3.657, -1.498, 19.53], [5.66, 1.985, 21.923], [5.128, -0.782, 21.923], [6.193, 4.752, 21.923], [8.057, 0.602, 21.923], [7.524, -2.166, 21.923], [8.59, 3.369, 21.923], [7.125, 2.677, 24.254], [6.592, -0.09, 24.254], [6.06, -2.858, 24.254], [4.728, 4.061, 24.254], [4.196, 1.293, 24.254], [3.663, -1.474, 24.254]]}, "structure_relaxed_by_DFT": {"cell_angstrom": [[4.793, -2.767, 0.0], [1.598, 8.302, 0.0], [0.0, 0.0, 29.754]], "elements": ["S", "S", "S", "S", "S", "Ti", "Ti", "Ti", "Ti", "Ti", "C", "C", "C", "C", "C", "Ti", "Ti", "Ti", "Ti", "Ti", "S", "S", "S", "S", "S", "Ti", "Ti", "Ti", "Ti", "Ti", "C", "C", "C", "C", "C", "Ti", "Ti", "Ti", "Ti", "Ti", "Ta", "Ta", "Ta", "Ta", "Ta", "Ta", "Ta", "Ta", "Ta", "Ta", "Ta", "Ta", "Ta", "Ta", "Ta", "Ta", "Ta", "Ta", "Ta", "Ta", "Ta", "Ta", "Ta", "Ta"], "positions_angstrom": [[1.605, 4.589, 14.89], [4.782, -0.911, 14.837], [3.243, 1.823, 14.925], [4.721, 4.643, 15.135], [3.175, 7.444, 15.143], [4.806, 0.914, 13.269], [4.793, 6.471, 13.293], [1.591, 0.95, 13.289], [3.178, 3.676, 13.303], [1.591, 6.452, 13.304], [3.18, 5.542, 12.194], [1.608, 2.763, 12.148], [4.802, 2.779, 12.178], [6.379, 5.538, 12.19], [3.189, -0.005, 12.167], [1.602, 4.615, 11.059], [4.795, -0.927, 11.052], [3.207, 1.845, 11.057], [4.782, 4.623, 11.075], [1.584, -0.92, 11.072], [4.793, 0.922, 9.363], [3.196, -1.845, 9.363], [1.598, 0.922, 9.363], [3.196, 3.69, 9.363], [1.598, 6.457, 9.363], [1.598, 4.612, 7.686], [4.793, -0.922, 7.686], [3.196, 1.845, 7.686], [4.793, 4.612, 7.686], [1.598, -0.922, 7.686], [3.195, 5.535, 6.503], [1.598, 2.768, 6.503], [4.793, 2.768, 6.503], [4.793, -2.767, 6.503], [3.195, 0.0, 6.503], [4.793, 0.923, 5.5], [3.195, -1.844, 5.5], [1.597, 0.923, 5.5], [3.195, 3.69, 5.5], [1.597, 6.458, 5.5], [5.671, 1.958, 17.196], [5.118, -0.787, 17.247], [6.276, 4.699, 17.062], [8.062, 0.621, 16.912], [7.49, -2.178, 17.008], [8.683, 3.327, 17.125], [7.152, 2.665, 19.497], [6.624, -0.088, 19.51], [6.083, -2.867, 19.479], [4.752, 4.025, 19.458], [4.201, 1.257, 19.498], [3.682, -1.505, 19.526], [5.682, 1.965, 21.849], [5.15, -0.803, 21.849], [6.215, 4.732, 21.849], [8.079, 0.581, 21.849], [7.546, -2.186, 21.849], [8.611, 3.348, 21.849], [7.147, 2.656, 24.18], [6.614, -0.111, 24.18], [6.082, -2.878, 24.18], [4.75, 4.04, 24.18], [4.218, 1.273, 24.18], [3.685, -1.494, 24.18]]}, "notes_on_the_results": {"warnings": ["The ceramic's top, from which the height is taken, is at its highest S, and 0.23 Å above the bare face's. Of the atoms in its outer 1 Å, 2 of 5 S have risen by 0.22 to 0.23 Å. The rest have kept their heights within 0.1 Å."]}, "run_times": ["search of a film's placings with PET-MAD (64 atoms): 51 s on 16 vCPUs (AMD EPYC).", "r²SCAN+rVV10 relaxation of a slab, 5 runs (24 to 64 atoms): 26 to 179 s each on 16 vCPUs (AMD EPYC)."]}